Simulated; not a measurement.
{"formula": "La21Mn8C12Sb7", "space_group": "Fm-3m", "property": "surface energy and work function", "of": {"face": "(1 1 0)", "termination": "2 Sb, with 2 La at 0.80 Å and 4 La at 1.45 Å beneath it as cut"}, "method": {"name": "r²SCAN on a slab", "program": "dft", "known_error": "In our r²SCAN tests on four faces of Fe and Ni, work functions were 0.25 to 1.0 eV too low, and Fe's mean surface energy matched measurement; other magnets' are untested."}, "notes": ["The slab was started in the crystal's magnetic order, and no other was tried at the face.", "The surface stress is rough: in our test on one face of a metal, it went from 0.8 to 1.9 N/m with the mesh and the thickness.", "The moments are sizes, for each element's outermost atoms, however deep those lie. Each is within a sphere whose radius is about 0.4 of its atom's shortest bond, so a change in that bond at the face changes the value by that alone.", "The cut isn't flat, but goes round some atoms.", "The cut breaks 16.4 La–La (3.74 to 4.00 Å), 11.3 La–Sb (3.41 to 4.00 Å), 4.1 La–C (2.54 Å) and 4.1 La–Mn (3.26 Å) bonds per nm², for the two new faces together.", "The slab is bare and stoichiometric. A learned potential (PET-OMat) chose its cut and starting positions, from which r²SCAN relaxed it. A reconstruction may have been missed, and no other thickness was tried.", "The values leave out spin–orbit coupling.", "The remaining notes are on the crystal's structure and ground state.", "r²SCAN can give a metal moments that are too large, or that the real one lacks, and can choose the wrong order."], "caution": "Some of these results are doubtful; see the notes after them.", "values": {"surface_energy_J_per_m2": 1.01, "work_function_eV": 2.86, "tensile_surface_stress_averaged_over_directions_N_per_m": 0.8, "outer_atoms_move_out_from_slab_middle_A": {"Sb": -0.35}, "moment_within_spheres_of_topmost_atoms_μB": {"Mn": 3.08}, "their_moment_within_spheres_in_the_crystal_μB": {"Mn": 2.38}}, "structure": {"cell": {"a": 16.609}, "sites": [["La", "4a", 0, 0, 0], ["La", "32f", 0.1369, 0.1369, 0.1369], ["La", "48i", 0.5, 0.1702, 0.1702], ["Mn", "32f", 0.3065, 0.3065, 0.3065], ["C", "48g", 0.1043, 0.25, 0.25], ["Sb", "4b", 0.5, 0.5, 0.5], ["Sb", "24e", 0.2065, 0, 0]], "relaxed_in": "r²SCAN", "starting_structure": "a measured one from the Crystallography Open Database", "slab": {"atoms": 96, "thickness_A": 11.8, "surface_cell": {"a": 11.76, "b": 16.56, "gamma": 90.0}}}, "ground_state": {"method": "r²SCAN", "program": "dft", "energy_above_hull_meV_per_atom": 0, "magnetic_order": "antiferromagnetic"}, "notes_on_the_results": {"notes": ["Those differ slightly, which adds to the error of any difference between the runs, and can by itself fail a check.", "The remaining notes are on the crystal's structure and ground state.", "In its magnetic order, a distortion strains the crystal by up to 0.3% and shifts atoms by up to 0.04 Å, which is averaged out in the structure that is given."]}, "run_times": {"this_property": ["The learned potential PET-OMat, first guess at the structure, which DFT may not use (48 atoms): 12 s on 4 vCPUs (Intel Xeon).", "The learned potential PET-OMat, screening and relaxations of candidate slabs, 3 runs (at most 96 atoms): from 55 s (1 face) to 2.1 min (3 faces) on 16 vCPUs (AMD EPYC), summing to 4.4 min.", "r²SCAN relaxation in a fixed cell (96 atoms, 16 k-points, spin-polarised, cell with vacuum, 12 steps): 6.8 h on 32 vCPUs (Intel Xeon).", "r²SCAN single point, 6 runs (spin-polarised): from 10 min (48 atoms, 200 k-points) to 23 min (96 atoms, 25 k-points, cell with vacuum) on 32 vCPUs (Intel Xeon), summing to 1.7 h.", "r²SCAN single point (48 atoms, 175 k-points, spin-polarised): 15 min on 16 vCPUs (Intel Xeon).", "r²SCAN relaxation in a fixed cell, 3 runs (96 atoms, spin-polarised, cell with vacuum, 8 steps): from 20 min (12 k-points) to 41 min (16 k-points) on 32 vCPUs (Intel Xeon), summing to 95 min.", "Together these used 327 vCPU-hours.", "These runs were for 4 cuts of its faces together."]}}